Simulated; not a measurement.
{"formula": "HgZnTe2", "space_group": "R3m", "property": "spin–orbit splittings at the band edges", "method": {"name": "r²SCAN with spin–orbit coupling", "program": "dft", "known_error": "In our tests on 11 semiconductors with no atom heavier than tellurium, r²SCAN's split-off energies were typically 5% under the measured ones (in Carrier and Wei, arXiv:cond-mat/0403409), while its gaps are usually too narrow, and its spin splittings have had only one test against measurement (Sakano et al., arXiv:1205.3005)."}, "notes": ["The bands, and so the gap, were made self-consistent with spin–orbit coupling, with no atom moved.", "The remaining notes are on the crystal's structure and ground state.", "The ground state's two gaps alone don't show whether spin–orbit coupling has inverted the bands.", "With spin–orbit coupling a gap in r²SCAN+rVV10 is usually too narrow, unless the bands are inverted, so it needn't be nearer the real one than the gap without."], "caution": "Some of these results are doubtful; see the notes after them.", "structure": {"cell": {"a": 4.449, "c": 21.911}, "sites": [["Hg", "3a", 0, 0, 0], ["Zn", "3a", 0, 0, 0.4967], ["Te", "3a", 0, 0, 0.1277], ["Te", "3a", 0, 0, 0.6167]], "relaxed_in": "r²SCAN+rVV10", "starting_structure": "a calculated one from the Alexandria database"}, "values": {"r²SCAN_gap_without_the_coupling_eV": 0.43, "r²SCAN_gap_with_the_coupling_eV": 0.17, "valence_top_at": "Γ", "conduction_bottom_at": "Γ", "valence_spin_splitting_meV": 0, "valence_spin_splitting_coefficient_α_eV_Å": 0.09, "conduction_spin_splitting_meV": 0, "conduction_spin_splitting_coefficient_α_eV_Å": 0.36}, "ground_state": {"method": "r²SCAN+rVV10", "program": "dft", "energy_above_hull_meV_per_atom": 22, "magnetic_order": "none"}, "notes_on_the_results": {"notes": ["In so narrow a gap the coupling may have inverted the bands, which this calculation doesn't check.", "r²SCAN's gap with the coupling, 0.17 eV, is well under HSE06's with spin–orbit coupling, 0.54, which can make the spin splittings many times too large.", "Without the coupling, the valence edge at Γ has three levels within 284 meV. With it, the second pair of levels there lies 193 meV lower than the first, and the third 912 meV lower. The closest fit to one threefold level has a split-off energy of 779 meV. That doesn't count as a value, since the coupling may have carried them past the other edge.", "Without the coupling, the conduction edge isn't a threefold level that lies clear of the other bands, so it gets no split-off energy.", "Spins at the valence edge: the band's two branches lie within 1 meV of each other. Near Γ they part by 2αk, with a linear coefficient α of 0.09 eV Å roughly along [1 0 3] and next to nothing across it. The two branches carry next to no spin.", "Spins at the conduction edge: the band's two branches lie within 1 meV of each other. Near Γ they part by 2αk, with a linear coefficient α of 0.36 eV Å across [0 0 1] and next to nothing along it. The spins circle round the point at right angles to k, in Rashba's pattern. Their component along any one axis makes up at most 50% of their squared length, with each direction of k weighted by its splitting squared. Rashba's pattern makes up 100% of the spins' squared length, with the same weights.", "The remaining notes are on the crystal's structure and ground state.", "Another structure of this formula, one built by analogy in space group I-42d, lies 19 meV per atom below the crystal.", "In r²SCAN+rVV10, a gap as narrow as this crystal's is often half the real one, or less."]}, "run_times": {"this_property": ["r²SCAN single point, 2 runs (4 atoms): 7 s (108 k-points) and 8 s (338 k-points) on 4 vCPUs (AMD EPYC).", "r²SCAN single point with band energies, 2 runs (4 atoms, 196 k-points): 8 s (bands at 3 k-points) and 15 s (bands at 98 k-points) on 4 vCPUs (AMD EPYC).", "r²SCAN+SOC single point with band energies (4 atoms, 108 k-points, with a search for the band edges over many further k-points): 12 s on 16 vCPUs (AMD EPYC).", "Together these used 5.7 vCPU-minutes."]}}